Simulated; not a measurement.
{"formula": "Hf4Fe3Ru", "space_group": "P4/mmm", "property": "Mössbauer parameters", "of": {"nucleus": "99Ru"}, "method": {"name": "r²SCAN", "program": "dft", "known_error": "In our tests its isomer shifts missed 11 measured ones by 0.06 mm/s on average, of a range of 1.9."}, "notes": ["The parameters are for atoms at rest. Velocities are for the γ ray of 89.4 keV. The coupling is eQVzz, for the excited level's tabulated quadrupole moment Q of +231 mb (Stone, IAEA, INDC(NDS)-0833, 2021).", "The hyperfine field rests on the calculated magnetic order, leaves out its orbital and dipolar parts, which can be as large, and isn't given as a value. In our tests on two oxides, with parallel spins, it was 0.9 and 2.9 times the measured one.", "The isomer shift is against Ru metal, from the density at the nucleus by a straight line that is fitted to the measured shifts of 11 sites. Four of those are complex ions, which we calculated in salts of our own choice. We haven't compared this nucleus's calculated couplings with measured ones.", "Spin–orbit coupling is left out, which can move the gradients at and beside Hf. In our tests it moved some heavy elements' by next to nothing, and Bi's in Bi₂Se₃ by over half.", "The gradients are those of the magnetic state, whose order, uneven filling of the orbitals or slight distortion can give a site a gradient or an asymmetry that the structure's symmetry forbids.", "The remaining notes are on the crystal's structure and ground state.", "r²SCAN puts the magnetic metals Cr, Fe and Co too low in energy beside many of their compounds, so one that has been made can seem unstable, most of all where that element is among its competing phases.", "r²SCAN can give a metal moments that are too large, or that the real one lacks, and can choose the wrong order."], "caution": "Some of these results are doubtful; see the notes after them.", "values": {"sites": {"Ru": {"isomer_shift_mm_per_s": -0.04, "quadrupole_coupling_mm_per_s": 0.04, "Vzz_1e21_V_per_m2": 0.57, "asymmetry": 0, "Vzz_axis": "along c", "contact_hyperfine_field_T": null}}}, "structure": {"cell": {"a": 3.174, "c": 12.56}, "sites": [["Hf", "2g", 0, 0, 0.1232], ["Hf", "2g", 0, 0, 0.3697], ["Fe", "1c", 0.5, 0.5, 0], ["Fe", "2h", 0.5, 0.5, 0.2475], ["Ru", "1d", 0.5, 0.5, 0.5]], "relaxed_in": "r²SCAN", "starting_structure": "a calculated one from the Alexandria database"}, "ground_state": {"method": "r²SCAN", "program": "dft", "energy_above_hull_meV_per_atom": 48, "magnetic_order": "antiferromagnetic"}, "notes_on_the_results": {"notes": ["At Ru, a coarser mesh of k-points changes the quadrupole coupling by 0.01 mm/s.", "At Ru the calculation gives a contact hyperfine field of zero.", "By Löwdin's projections, Ru's d orbitals hold 7.43 electrons, and dxy + dx²−y² − (dxz + dyz)/2 − dz² is +0.02, with z along the axis of Vzz. These counts move charge from anions to cations, so they compare only between sites with like neighbours, and to about 0.03 electron. A positive imbalance makes Vzz more positive, but uneven p orbitals, which aren't counted, often outweigh it."]}, "run_times": {"this_property": ["r²SCAN single point with electric field gradients, 2 runs (16 atoms, spin-polarised): 53 s (338 k-points) and 82 s (784 k-points) on 16 vCPUs (AMD EPYC).", "r²SCAN single point (16 atoms, 392 k-points, spin-polarised): 62 s on 16 vCPUs (AMD EPYC).", "Together these used 53 vCPU-minutes."]}}